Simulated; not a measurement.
{"formula": "Tl4Dy3BiS8", "space_group": "R-3m", "property": "band gap", "method": {"name": "HSE06, without phonons or spin–orbit coupling", "program": "Our DFT code (and our DFT code for the ground state's spin–orbit coupling)", "known_error": "We have no test on a narrow gap among heavy atoms with 4f electrons in the core, and in our tests on 56 compounds of Tl, Pb or Bi, HSE06 without spin–orbit coupling missed the measured gap by 0.5 eV on average, and was usually too wide."}, "notes": ["Whether the gap is direct is left open, since the calculated cell is nearly 4 copies of a smaller one, whose bands it folds together.", "Real 4f levels can lie within the gap, and absorb light below it.", "The remaining notes are on the crystal's structure and ground state.", "Dy is calculated as trivalent, with its 4f electrons held in the core, so their moment and levels are left out. Its PAW file is pslibrary's, regenerated with an added f projector that was set by agreement with VASP."], "caution": "Some of these results are doubtful; see the notes after them.", "structure": {"cell": {"a": 8.03, "c": 22.299}, "sites": [["Tl", "3a", 0, 0, 0], ["Tl", "9e", 0.5, 0, 0], ["Dy", "9d", 0.5, 0, 0.5], ["Bi", "3b", 0, 0, 0.5], ["S", "6c", 0, 0, 0.2331], ["S", "18h", 0.163, 0.837, 0.0989]], "relaxed_in": "r²SCAN+rVV10", "starting_structure": "a calculated one from the Alexandria database"}, "values": {"band_gap_eV": 1.54, "gap_type": null, "least_direct_gap_eV": null, "band_gap_with_spin_orbit_eV": null}, "ground_state": {"method": "r²SCAN+rVV10", "program": "Our DFT code, and our DFT code for spin–orbit coupling", "energy_above_hull_meV_per_atom": 1, "band_gap_eV": 1.23, "band_gap_with_spin_orbit_eV": 0.56, "magnetic_order_without_4f_moments": "none"}, "notes_on_the_results": {"notes": ["The gap with spin–orbit coupling isn't calculated in HSE06, since the build that ran it can't add the coupling with 4f electrons in the core. The change that the coupling makes in the ground state's gap can't stand in for HSE06's, since that gap is closed or may be inverted.", "Spin–orbit coupling, which is left out, may narrow this gap, or close or invert one so narrow.", "The remaining notes are on the crystal's structure and ground state.", "The earlier builds can't add it with PAW files that hold 4f electrons in the core. The two runs' gaps are 0.55 eV with the coupling and 1.21 eV without it, and the gap that is given adds that change to the ground state's own."]}, "run_times": {"this_property": ["Our DFT code, HSE06 single point (16 atoms, 50 k-points): 82 s on 16 vCPUs (Intel Xeon)."]}}